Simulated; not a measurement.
{"formula": "SrAg2GeS4", "space_group": "I222", "property": "phonon spectrum", "method": {"name": "harmonic phonons by finite displacements in r²SCAN", "program": "The DFT code for the forces and phonopy 4.13 for the dynamical matrices, with our own scripts for the force constants, their interpolation and the sums", "known_error": "In our tests of r²SCAN on insulators without moments, the highest optical frequency at Γ, without any longitudinal shift, was typically 1.3% from the measured one (91 crystals) and the entropy at 298 K 1.2% (62), with nine in ten within about 6 and 4%, but one soft polar mode was 30% too low. Those tests had phonopy's usual interpolation, and not this one, which hasn't been tested against measurement. It's least sure for the softest sound waves, which it can make too stiff or too soft, and so for the displacements, above all in layers, chains or molecules."}, "notes": ["The force constants are from frozen waves at 5 distinct wavevectors, on a superlattice that is at least 12 Å across.", "The LO–TO splitting is from Born charges and ε∞ found by perturbation theory with r²SCAN.", "The optical frequencies at Γ are without the shift of the longitudinal modes.", "The sums over the modes are given whether or not the crystal survives to each temperature, and leave out anharmonicity and thermal expansion.", "An instability between the calculated wavevectors could be missed, as could a weak one to a uniform strain.", "The Debye temperature is that of a Debye spectrum with the same mean frequency, and can lie far from the usual one, which rests on the sound waves.", "Wavevectors q are in the reciprocal axes of the conventional cell.", "The remaining notes are on the crystal's structure and ground state.", "r²SCAN puts Cu's and Ag's filled d levels too high, so such a compound's gap is typically 0.6 to 1.1 eV too narrow, and can close."], "values": {"has_imaginary_modes": false, "highest_frequency_cm-1": 408, "optical_frequencies_at_gamma_cm-1": [54, 55, 56, 56, 67, 84, 96, 118, 122, 157, 168, 174, 206, 231, 237, 261, 264, 358, 377, 388, 389], "highest_longitudinal_frequency_at_gamma_cm-1": 408, "frequencies_at_zone_boundary_cm-1": {"q = (0, 0, 1)": [33, 42, 43, 61, 67, 69, 74, 85, 91, 107, 111, 131, 147, 151, 172, 196, 211, 270, 270, 272, 362, 388, 392, 392], "q = (0, 1/2, 1/2)": [34, 52, 52, 55, 58, 60, 71, 71, 91, 110, 118, 119, 142, 167, 180, 199, 221, 248, 268, 270, 362, 383, 388, 395], "q = (1/2, 0, 1/2)": [36, 48, 52, 53, 61, 63, 77, 88, 91, 95, 108, 123, 146, 146, 180, 210, 238, 242, 258, 272, 363, 384, 388, 394], "q = (1/2, 1/2, 0)": [38, 39, 50, 52, 56, 60, 76, 87, 92, 100, 110, 132, 132, 155, 182, 206, 240, 247, 250, 270, 362, 387, 389, 390]}, "dispersion_cm-1": {"(ζ, 0, 0)": {"ζ = 0": [0, 0, 0, 54, 55, 56, 56, 73, 84, 96, 122, 131, 157, 171, 174, 206, 231, 237, 264, 278, 358, 377, 389, 408], "ζ = 1/4*": [23, 25, 48, 53, 55, 57, 67, 78, 83, 90, 123, 125, 153, 154, 177, 206, 239, 240, 258, 278, 359, 380, 388, 404], "ζ = 1/2*": [36, 40, 49, 54, 57, 67, 70, 82, 90, 95, 116, 127, 146, 147, 183, 203, 234, 249, 252, 278, 363, 385, 388, 395], "ζ = 3/4*": [35, 43, 49, 57, 63, 68, 73, 77, 89, 107, 110, 130, 144, 165, 181, 191, 214, 260, 264, 276, 364, 389, 390, 391], "ζ = 1": [33, 42, 43, 61, 67, 69, 74, 85, 91, 107, 111, 131, 147, 151, 172, 196, 211, 270, 270, 272, 362, 388, 392, 392]}, "(0, ζ, 0)": {"ζ = 0": [0, 0, 0, 54, 55, 56, 57, 67, 96, 114, 118, 122, 161, 168, 174, 206, 231, 237, 261, 282, 358, 377, 388, 407], "ζ = 1/4*": [25, 25, 42, 49, 55, 58, 64, 64, 93, 110, 112, 129, 156, 167, 177, 204, 228, 237, 263, 280, 359, 379, 387, 403], "ζ = 1/2*": [36, 45, 49, 54, 57, 61, 74, 77, 85, 106, 108, 134, 147, 166, 184, 194, 213, 249, 265, 277, 362, 382, 388, 397], "ζ = 3/4*": [35, 45, 47, 58, 61, 66, 79, 82, 91, 107, 109, 134, 145, 164, 173, 192, 210, 262, 268, 275, 363, 386, 391, 392], "ζ = 1": [33, 42, 43, 61, 67, 69, 74, 85, 91, 107, 111, 131, 147, 151, 172, 196, 211, 270, 270, 272, 362, 388, 392, 392]}, "(0, 0, ζ)": {"ζ = 0": [0, 0, 0, 55, 55, 56, 56, 67, 84, 96, 118, 140, 157, 168, 174, 224, 231, 247, 261, 264, 358, 388, 389, 397], "ζ = 1/4*": [21, 24, 32, 54, 54, 57, 65, 65, 90, 95, 118, 130, 154, 168, 177, 210, 233, 252, 262, 266, 359, 388, 389, 395], "ζ = 1/2*": [35, 37, 40, 55, 57, 62, 66, 94, 95, 101, 111, 117, 148, 169, 177, 192, 227, 262, 265, 268, 361, 388, 390, 393], "ζ = 3/4*": [35, 40, 42, 59, 64, 67, 72, 92, 94, 107, 112, 122, 146, 161, 171, 191, 218, 268, 269, 270, 362, 388, 391, 392], "ζ = 1": [33, 42, 43, 61, 67, 69, 74, 85, 91, 107, 111, 131, 147, 151, 172, 196, 211, 270, 270, 272, 362, 388, 392, 392]}}, "density_of_states": {"bin_width_cm-1": 25, "percent_of_modes": [0, 10, 19, 11, 8, 7, 4, 5, 5, 5, 10, 1, 0, 0, 4, 12, 0]}, "mean_frequency_cm-1": 171, "mean_frequency_by_element_cm-1": {"Ag": 74, "Sr": 85, "Ge": 210, "S": 232}, "debye_temperature_of_the_mean_frequency_K": 328, "widest_gap_cm-1": 76, "branch_groups": [{"branches": 20, "range_cm-1": [0, 282], "kinetic_energy_percent": {"S": 45, "Ag": 30, "Sr": 15, "Ge": 10}}, {"branches": 1, "range_cm-1": [358, 364], "kinetic_energy_percent": {"S": 99}}, {"branches": 3, "range_cm-1": [377, 408], "kinetic_energy_percent": {"S": 69, "Ge": 31}}], "zero_point_energy_meV_per_atom": 31.8, "vibrational_free_energy_meV_per_atom": {"50 K": 31, "100 K": 25, "200 K": 2, "298 K": -32, "600 K": -177, "1000 K": -429}, "vibrational_entropy_J_per_K_mol_atoms": {"50 K": 6.6, "100 K": 15.4, "200 K": 28.4, "298 K": 37.3, "600 K": 54.0, "1000 K": 66.6}, "isochoric_heat_capacity_J_per_K_mol_atoms": {"50 K": 9.6, "100 K": 15.9, "200 K": 21.3, "298 K": 23.1, "600 K": 24.4, "1000 K": 24.8}, "isochoric_specific_heat_at_298_K_J_per_g_K": 0.366, "mean_on_site_force_constant_N_per_m": {"Ag": 53, "Sr": 43, "Ge": 261, "S": 122}, "rms_displacement_along_one_axis_at_298_K_Å": {"Ag": 0.159, "Sr": 0.131, "Ge": 0.098, "S": 0.115}, "rms_displacement_along_one_axis_at_0_K_Å": {"Ag": 0.053, "Sr": 0.051, "Ge": 0.042, "S": 0.056}, "rms_displacement_by_axis_at_298_K_Å": {"Ag": {"a": 0.125, "b": 0.155, "c": 0.191}, "Sr": {"a": 0.146, "b": 0.136, "c": 0.109}, "Ge": {"a": 0.092, "b": 0.101, "c": 0.101}, "S": {"a": 0.108, "b": 0.114, "c": 0.123}}}, "structure": {"cell": {"a": 6.799, "b": 6.93, "c": 7.682}, "sites": [["Ag", "4i", 0, 0, 0.3013], ["Sr", "2b", 0.5, 0, 0], ["Ge", "2d", 0, 0.5, 0], ["S", "8k", 0.189, 0.3126, 0.8355]], "relaxed_in": "r²SCAN", "starting_structure": "a calculated one, made by putting other elements into a structure from the Materials Project or the Crystallography Open Database and relaxing it with the learned potential PET-OMat"}, "ground_state": {"method": "r²SCAN", "program": "dft", "energy_above_hull_meV_per_atom": 0, "magnetic_order": "none"}, "notes_on_the_results": {"notes": ["For the interpolation, each force constant, apart from the dipoles' part, which is summed by Ewald's method, is shared among its pair's periodic images, with weights that fall as the seventh power of their distance, and the shares are then adjusted to meet Born and Huang's conditions of rotational invariance and zero stress. That leaves the modes at the superlattice's own wavevectors as they were calculated.", "The zone's boundary is listed only where a wave doubles the cell. The softest mode there has 100% of its kinetic energy on Ag, and moves the atoms mostly along c. Ag moves furthest.", "The dispersion's lines are in the reciprocal axes of the conventional cell, and run from Γ up to the wave that doubles the primitive cell. A point with * is interpolated, which is least sure for the lowest branches, and can make a real mode imaginary, or an imaginary one real. At ζ = 0 the longitudinal modes have their shift for that direction."]}, "run_times": {"this_property": ["r²SCAN single point (8 atoms, 360 k-points): 27 s on 4 vCPUs (AMD EPYC).", "r²SCAN single point, 57 runs: from 16 s (8 atoms, 360 k-points) to 37 s (16 atoms, 180 k-points) on 16 vCPUs (AMD EPYC), summing to 27 min.", "r²SCAN DFPT permittivity and Born charges with their ground state (8 atoms, 5×5×5 k-mesh, further k-points of its own for the field's response): 27 s on 16 vCPUs (AMD EPYC).", "phonopy, phonon spectrum and thermal properties from given force constants (8 atoms): 3 s on 4 vCPUs (AMD EPYC).", "phonopy, phonon spectrum and thermal properties from given force constants (8 atoms): 14 s on 1 vCPU (Intel Xeon).", "phonopy, phonon density of states from given force constants (8 atoms): 6 s on 1 vCPU (Intel Xeon).", "phonopy, phonon dispersion from given force constants (8 atoms): 1 s on 1 vCPU (Intel Xeon).", "Together these used 7.4 vCPU-hours."]}}